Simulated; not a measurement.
{"formula": "BiB3O6", "space_group": "C2", "property": "the electronic and static permittivities, Born charges and optical vibrations at Γ", "method": {"name": "the dielectric response, starting from the crystal as relaxed in r²SCAN+D3", "program": "our DFT code", "run_in": "r²SCAN+D3", "as_run": ["Our DFT code calculated the response to a field and the vibrations at Γ by perturbation theory in r²SCAN+D3, for the relaxed crystal."], "by_quantity": ["birefringence: r²SCAN+D3, of the electrons alone, at long wavelengths; in size", "refractive index: r²SCAN+D3, of the electrons alone, at long wavelengths"], "in_general": "Perturbation theory gives the electronic permittivity and, except in most magnets, the Born charges. Where it can't take the ground state's functional, another stands in. Harmonic vibrations give the ions' part. Against measurements, r²SCAN's electronic permittivity was typically 5% off (HSE06's 2%), at worst 31% high or 66% low, and the top frequency 3%. Across 120 crystals, r²SCAN's static permittivity was typically 4% off below 20, and 21% above. Our DFT code gives the electrons' response and force constants. A repeat uses VASP. Our own scripts take slopes where runs give only forces or Berry phases, impose symmetry and sum rules, find the modes, and apply Gonze and Lee's formulas."}, "notes": ["Our DFT code calculated the response to a field and the vibrations at Γ by perturbation theory in r²SCAN+D3, for the relaxed crystal."], "values": {"electronic_permittivity": 3.4, "static_permittivity": 9.0, "refractive_index": 1.843, "birefringence": 0.164, "lowest_optical_vibration_at_Γ_in_cm⁻¹": 135, "highest_vibration_at_Γ_without_the_longitudinal_shift_in_cm⁻¹": 1474, "highest_vibration_at_Γ_with_the_longitudinal_shift_in_cm⁻¹": 1524}, "structure": {"cell": {"a": 7.187, "b": 4.865, "c": 6.498, "beta": 104.89}, "sites": [["Bi", "2a", 0, 0, 0], ["B", "2b", 0, 0.6892, 0.5], ["B", "4c", 0.2481, 0.5404, 0.3051], ["O", "4c", 0.0917, 0.8722, 0.6828], ["O", "4c", 0.144, 0.5159, 0.4484], ["O", "4c", 0.207, 0.6933, 0.1228]], "relaxed_in": "r²SCAN+D3", "starting_structure": "a measured one from the Crystallography Open Database"}, "notes_on_the_results": {"notes": ["Electronic permittivity ε∞, with the ions held: 3.17 along b, and from 3.25 to 3.78 in the plane of a and c, with a mean of 3.40. Well below the gap and above the vibrations, the mean gives a refractive index of 1.843, and the birefringence is 0.164.", "Born charges in e, as means over directions: Bi +4.15 (principal values +3.47, +3.65 and +5.32), B1 +2.85 (principal values +2.60, +2.75 and +3.19), B2 +2.25 (principal values +1.03, +2.71 and +3.00), O1 −2.01 (principal values −2.89, −2.30 and −0.85), O2 −1.77 (principal values −2.94, −1.37 and −0.98), O3 −1.96 (principal values −3.24, −1.85 and −0.79).", "Static permittivity, with the ions free and the cell held: 5.82 along b, and from 7.36 to 13.8 in the plane of a and c, with a mean of 8.99. Of the 5.59 that the ions add to the mean, 1.85 comes from the vibration at 135 cm⁻¹ (kinetic energy 48% O, 35% Bi and 16% B), 0.78 from that at 172 cm⁻¹ (69% O and 22% Bi) and 0.76 from that at 152 cm⁻¹ (74% O, 15% Bi and 11% B). The polar vibrations' mean frequency, weighted by what each adds and taken over inverse squares, is 179 cm⁻¹.", "Optical vibrations at Γ, without the longitudinal shift, run from 135 to 1474 cm⁻¹, and number 27. The lowest one's kinetic energy is 48% O, 35% Bi and 16% B, and the highest one's 68% B and 32% O. With the field that a long polar wave brings, the highest frequency in any direction is 1524 cm⁻¹."]}, "run_times": {"this_calculation": ["Our DFT code, r²SCAN+D3 DFPT Γ-point phonons, permittivity and Born charges with their ground state (10 atoms, 96 k-points, 256-point k-mesh for the field's response in a reduced basis): 2.6 min on 16 vCPUs (Intel Xeon)."]}}